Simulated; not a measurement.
{"formula": "HoTaO4", "space_group": "C2/c", "property": "electronic permittivity and Born charges", "method": {"name": "HSE06 perturbation theory, with the ions held, on the structure from r²SCAN", "program": "our DFT code", "known_error": "In our tests of HSE06 on 19 crystals without moments, the electronic permittivity was typically 2% from the measured one, and at worst 35% too low, but no tested crystal had 4f in the core."}, "notes": ["The indices and the reflectance, at normal incidence, hold well below the gap and above the vibrations, and the polarisability is by Clausius and Mossotti's relation. A single permittivity is a mean over directions, and the single index and the reflectance follow from the mean electronic permittivity. The principal indices are listed lowest first, and the birefringence is their spread.", "Tensors have x along a and y in the plane of a and b, and a Born tensor is that of the atom at its site's listed position, with a row for each direction of the field. An element's sites are numbered in the structure's order.", "The structure's stability wasn't tested in HSE06.", "The values leave out spin–orbit coupling.", "The remaining notes are on the crystal's structure and ground state.", "Ho is calculated as trivalent, with its 4f electrons held in the core, so their moment and levels are left out. Its PAW file is pslibrary's, regenerated with an added f projector that was set by agreement with VASP.", "The gap in r²SCAN is usually too narrow, but the 4f levels that are left out, above all Pr's and Tb's, can really lie inside a wide gap, and make the real one narrower still.", "The ground state's values with spin–orbit coupling are our DFT code's without it, plus the changes that VASP finds in r²SCAN, since our DFT code can't add it with our PAW files that hold 4f electrons in the core."], "values": {"electronic_permittivity": 4.11, "refractive_index": 2.03, "principal_refractive_indices": [1.985, 1.998, 2.096], "birefringence": 0.111, "reflectance_below_the_gap": 0.115, "electronic_polarisability_Å3_per_formula_unit": 8.81, "electronic_permittivity_tensor": [[4.24, 0, -0.21], [0, 3.99, 0], [-0.21, 0, 4.09]], "born_charges_e": [{"site": "Ho", "mean": 4.14, "tensor": [[4.39, 0, 0.03], [0, 3.85, 0], [0.37, 0, 4.2]]}, {"site": "Ta", "mean": 5.54, "tensor": [[5.81, 0, -0.81], [0, 5.42, 0], [-1.19, 0, 5.39]]}, {"site": "O1", "mean": -2.42, "tensor": [[-3.19, 0.92, 0.32], [0.92, -2.53, -0.53], [0.37, -0.45, -1.55]]}, {"site": "O2", "mean": -2.42, "tensor": [[-1.91, 0.21, 0.07], [0.14, -2.11, -0.5], [0.04, -0.57, -3.25]]}]}, "structure": {"cell": {"a": 6.963, "b": 10.901, "c": 5.048, "beta": 130.83}, "sites": [["Ho", "4e", 0, 0.1312, 0.25], ["Ta", "4e", 0, 0.6026, 0.25], ["O", "8f", 0.1587, 0.2894, 0.6604], ["O", "8f", 0.2442, 0.4687, 0.2133]], "relaxed_in": "r²SCAN", "starting_structure": "a calculated one from the Materials Project"}, "ground_state": {"method": "r²SCAN", "program": "our DFT code", "energy_above_hull_meV_per_atom": 0, "magnetic_order_without_4f_moments": "none"}, "run_times": {"this_property": ["Our DFT code, HSE06 single point (12 atoms, 3×3×3 k-mesh): 18 s on 16 vCPUs (Intel Xeon).", "Our DFT code, HSE06 DFPT permittivity and Born charges with their ground state (12 atoms, 3×3×3 k-mesh, 4×4×4 k-mesh for the field's response in a reduced basis, 6×6×6 k-mesh for the sum of the electric susceptibility, 3×3×3 k-mesh for the exact exchange in that response): 20 min on 16 vCPUs (Intel Xeon).", "Together these used 5.5 vCPU-hours."]}}